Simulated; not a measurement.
{"material": "amorphous Hf₈₃Ta₁₇ oxide", "nominal_atomic_percent": {"Hf": 26.9, "O": 67.59, "Ta": 5.51}, "how_its_cells_were_made": "The learned potential PET-MAD-S 1.6 cooled 6 melts of about 101 atoms (starting temperature 4100 to 4500 K) at 91 to 99 K/ps, with its pressure corrected to DFT's, to 45% of their starting temperature, and then to 300 K in a few ps. VASP, in r²SCAN+rVV10 without spin, then relaxed each glass's atoms and volume at 0 K. Springs kept the hot anions from pairing. So fast a quench leaves more disorder than a real glass has, and the composition may really crystallise or unmix.", "cell": "Number 2 of 6. One cell's values scatter about the glass's.", "atoms_in_the_cell": {"Hf": 27, "O": 69, "Ta": 6}, "structure": {"method": "A learned potential's quench, last relaxed in r²SCAN+rVV10 by our DFT code.", "cubic_cell_side_angstrom": 10.904, "positions_angstrom": {"Hf": [[0.96, 4.02, 5.64], [10.75, 6.22, 3.38], [5.21, 2.92, 8.68], [3.24, 1.55, 5.62], [6.54, 0.51, 7.19], [0.55, 0.52, 7.31], [1.33, 3.65, 1.53], [5.28, 9.78, 1.42], [9.43, 2.93, 3.0], [4.89, 5.98, 6.66], [9.42, 4.68, 0.05], [6.79, 6.93, 0.25], [6.44, 1.55, 3.71], [6.17, 8.34, 7.83], [6.95, 5.33, 3.33], [9.24, 1.92, 9.4], [8.27, 6.25, 6.05], [1.35, 3.38, 8.89], [4.0, 3.92, 3.17], [3.37, 7.0, 2.06], [3.8, 1.74, 0.72], [9.37, 9.41, 5.82], [8.18, 8.77, 2.92], [0.0, 7.97, 8.35], [6.6, 3.23, 0.89], [3.53, 0.03, 8.86], [8.39, 9.83, 10.19]], "O": [[5.7, 2.01, 10.42], [0.29, 4.22, 3.36], [8.25, 8.03, 4.78], [6.37, 5.09, 10.9], [2.6, 5.12, 2.19], [7.53, 9.66, 6.85], [7.0, 2.54, 7.65], [9.55, 7.54, 6.99], [6.44, 5.47, 5.26], [10.24, 9.85, 7.81], [5.02, 0.04, 5.43], [7.76, 0.38, 9.03], [4.47, 4.47, 7.83], [7.5, 1.07, 5.49], [7.82, 3.2, 4.38], [8.91, 5.67, 4.11], [4.49, 7.37, 7.98], [9.96, 7.82, 2.21], [1.56, 7.89, 7.26], [6.03, 3.56, 2.89], [3.3, 2.02, 9.42], [8.26, 4.42, 1.86], [1.78, 7.23, 3.4], [7.37, 9.53, 0.99], [5.26, 10.14, 8.28], [2.49, 10.9, 7.14], [4.79, 2.38, 4.55], [6.39, 9.84, 3.37], [1.88, 7.59, 0.73], [8.81, 4.51, 6.84], [1.26, 4.7, 7.48], [6.9, 6.5, 7.48], [8.08, 3.21, 10.36], [0.15, 6.53, 9.72], [10.28, 8.95, 10.33], [9.32, 10.15, 3.74], [0.46, 6.02, 5.31], [1.75, 10.08, 9.65], [10.72, 1.38, 3.04], [10.61, 0.2, 5.55], [10.3, 3.74, 9.34], [7.79, 1.82, 2.19], [5.13, 0.88, 2.12], [10.17, 2.9, 5.18], [7.17, 7.06, 2.25], [2.1, 0.45, 4.35], [0.03, 5.61, 1.31], [4.54, 3.55, 1.07], [3.24, 6.21, 5.55], [10.31, 3.1, 1.1], [9.55, 1.7, 7.4], [3.09, 8.97, 5.22], [0.28, 8.75, 4.86], [8.8, 6.62, 0.04], [1.54, 2.28, 6.79], [1.7, 1.42, 0.56], [1.89, 4.08, 10.6], [4.63, 1.52, 7.39], [0.72, 10.06, 1.78], [5.6, 8.03, 5.69], [7.18, 8.32, 9.58], [4.96, 7.83, 0.72], [2.69, 3.48, 4.87], [2.76, 2.5, 2.39], [0.41, 1.4, 9.2], [4.05, 8.91, 2.82], [4.87, 5.88, 3.01], [9.65, 0.47, 10.85], [4.14, 10.64, 10.89]], "Ta": [[4.84, 9.28, 4.61], [0.44, 10.69, 3.69], [0.67, 0.0, 0.05], [8.53, 2.81, 6.16], [1.87, 7.53, 5.41], [0.07, 7.4, 0.51]]}}, "density": {"method": "The volume that VASP's r²SCAN+rVV10 gave after the learned potential's quench.", "known_error": "It was 4% from the measured density (root mean square) in 45 oxide glasses and dense films.", "g_per_cm3": 8.98}, "thermal_conductivity": {"method": "Calculated by the harmonic theory of Allen and Feldman, in r²SCAN+rVV10 without spin, by our plane-wave PAW DFT code. That relaxed the cell's atoms again at its volume, to 0.003 eV/Å, and found its force constants by perturbation theory, at 500 eV and Γ. They were interpolated to 4×4×4 wavevectors, with the long-ranged forces of the Born charges. A mode's diffusivity sums its couplings to the others by the heat flux, and we gave that sum's delta function a Gaussian's standard deviation of 1.1 meV, which is four spacings of the lower half of the modes. The modes have Bose–Einstein statistics, and the structure is frozen at every temperature. Anharmonicity, the long free paths of sound waves, any electrons' heat and a film's interfaces are left out.", "known_error": "It usually reads low, and it failed its check on films. For about 55 bulk oxide glasses at room temperature, it gave a median 0.8 of the measured value, and 0.65 to 1.1 for eight in ten. About a quarter of those were measured as diffusivities, which we multiplied by our own heat capacities. For 19 oxide and nitride films the median was 0.8 too, but that range was 0.5 to 1.6, and it predicted the changes between one laboratory's films no better than assuming none. In–Zn and In–Ga–Zn oxides read 0.45 to 0.75, and no oxide of Hf or Zr could be checked. Other temperatures are nearly unchecked, and the cold values can be much lower still, as Si₃N₄'s was at 100 K.", "at_300_k_w_per_m_k": 0.731, "along_x_y_and_z_at_300_k_w_per_m_k": [0.77, 0.688, 0.734], "by_temperature_w_per_m_k": {"100 K": 0.356, "150 K": 0.49, "200 K": 0.595, "250 K": 0.673, "300 K": 0.731, "400 K": 0.803, "500 K": 0.844, "600 K": 0.869}}, "dielectric_response": {"method": "Perturbation theory in r²SCAN+rVV10 by our DFT code, on a shifted 2×2×2 mesh, with the ions' part from the harmonic modes at Γ. One soft mode can dominate that part in a cell.", "known_error": "These weren't themselves checked against measurements. In 356 oxide cells both constants were a median 2% above those of a method in VASP, whose static constant erred by about 25% against measured oxides. That one was 1.6 to 1.8 times too high for five of nine films with much La or Zr, and only 0.4 to 0.6 of the four highest measured constants, those of Nb₂O₅, SrTa₂O₆, LaLuO₃ and a bismuth borate.", "electronic_dielectric_constant": 4.32, "static_dielectric_constant": 19.1, "mean_born_charges_e": {"Hf": 4.99, "O": -2.48, "Ta": 6.02}}, "run_times": ["r²SCAN+rVV10 relaxation, perturbation theory with a field and Allen–Feldman sums in our DFT code (102 atoms): 923 s on 16 vCPUs (AMD EPYC)."]}